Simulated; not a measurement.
{"material": "Si₀.₇₅Ge₀.₂₅/Si on Si₀.₈₇₅Ge₀.₁₂₅(001)", "family": "junctions of silicon, germanium and tin", "design": {"substrate": "Si0.875Ge0.125", "face": "001", "first": "Si0.75Ge0.25", "second": "Si"}, "junction": "Si₀.₇₅Ge₀.₂₅/Si on Si₀.₈₇₅Ge₀.₁₂₅(001)", "substrate": "Si0.875Ge0.125", "face": "001", "method": "VASP. Each layer is strained to the substrate's lattice and relaxed in r²SCAN+rVV10. Its band edges are HSE06's, plus the shift that spin–orbit coupling gives the valence edge in r²SCAN. A superlattice of the two, relaxed in r²SCAN, lines them up. An alloy's conduction edge is the centre of its lowest unfolded valley. Its valence edge comes from the centre of its cell's three top levels, split again by the standard three-band formula, with its parents' calculated splitting under this strain and the cell's own strength of spin–orbit coupling.", "check_against_measurements": {"summary": "Against 19 measured junctions on (001), the barrier for holes missed by 0.10 eV on average, which passed narrowly. Most were measured by only one laboratory each, 17 have pure silicon as one side, and only three differ in tin, by up to 10%. The four barriers for electrons all join silicon to alloys with at most 35% germanium, so those in germanium-rich or tin alloys are unchecked, as are junctions of germanium with its tin alloys, the (110) face and the gaps.", "properties": {"barrier for holes": {"bar": "met", "least_change_taken_as_resolved": "0.2 eV"}, "barrier for electrons": {"bar": "missed, with only four measured junctions against the six needed, though those were 0.05 eV off on average", "least_change_taken_as_resolved": "0.2 eV"}}}, "limits": "The atoms are at rest and the interfaces abrupt. Each layer is taken as coherent and uniform, whether or not it could be grown so. This method's gaps are mostly too small, by up to about 0.3 eV in cubic III–V compounds, 0.5 in cubic II–VI ones and 0.9 in ZnO, so it can close a narrow gap that is really open. Against the centre of the top levels in cells of 256 atoms, in r²SCAN without spin–orbit coupling, an alloy's valence edge was mostly within 0.04 eV, but up to 0.12 too low in alloys of very unlike anions, whose highest, partly localised level lay up to 0.18 above it. The small cell also mixes the valleys, so the conduction edge can lie 0.3 eV above the cell's lowest level, and is then uncertain by about 0.1.", "definition": "A barrier is the step in energy that a carrier meets in passing from the first layer into the second, as the mean of the superlattice's two interfaces. For electrons it is the second layer's conduction edge less the first's, and for holes the first layer's valence edge less the second's.", "barriers_eV": {"HSE06": {"electrons": -0.156, "holes": 0.174}, "HSE06 with spin–orbit coupling": {"electrons": -0.156, "holes": 0.207}}, "alignment_as_calculated": "of type II, with electrons in the second layer and holes in the first, whose edges lie 0.84 eV apart, though its smaller barrier is near enough to zero for the method's error to change the type", "first_layer": {"material": "Si0.75Ge0.25", "cell": "one special quasirandom structure of 32 atoms", "unstrained_a_by_Vegards_law_A": 5.486, "mean_strain_in_plane_percent": -0.49, "strain_along_growth_axis_percent": 0.19, "mean_tensile_stress_in_plane_GPa": -0.7, "mean_bond_lengths_A": {"Ge–Ge": 2.424, "Si–Ge": 2.385, "Si–Si": 2.353}, "band_gap_eV": {"HSE06": 1.035, "HSE06 with spin–orbit coupling": 0.996}, "HSE06_valleys_above_conduction_edge_eV": {"Δ": [0.0, 0.0, 0.04], "X": [0.09, 0.12, 0.13], "L": [0.8, 0.82, 0.81, 0.82], "Γ": [2.09]}, "splitting_of_top_two_valence_bands_from_its_parents_under_this_strain_eV": 0.036, "small_cells_own_highest_level_above_the_valence_edge_eV": 0.0, "structure_before_relaxing": {"cell_A": [[7.72, 0.0, 0.0], [0.0, 7.72, 0.0], [0.0, 0.0, 11.023]], "symbols": ["Si", "Si", "Si", "Ge", "Ge", "Si", "Si", "Si", "Si", "Si", "Si", "Si", "Ge", "Si", "Ge", "Si", "Si", "Si", "Si", "Si", "Ge", "Si", "Si", "Si", "Si", "Ge", "Ge", "Si", "Si", "Ge", "Si", "Si"], "positions_A": [[0.0, 0.0, 0.689], [1.93, 0.0, 2.067], [1.93, 1.93, 3.445], [0.0, 1.93, 4.823], [0.0, 0.0, 6.2], [1.93, 0.0, 7.578], [1.93, 1.93, 8.956], [0.0, 1.93, 10.334], [0.0, 3.86, 0.689], [1.93, 3.86, 2.067], [1.93, 5.79, 3.445], [0.0, 5.79, 4.823], [0.0, 3.86, 6.2], [1.93, 3.86, 7.578], [1.93, 5.79, 8.956], [0.0, 5.79, 10.334], [3.86, 0.0, 0.689], [5.79, 0.0, 2.067], [5.79, 1.93, 3.445], [3.86, 1.93, 4.823], [3.86, 0.0, 6.2], [5.79, 0.0, 7.578], [5.79, 1.93, 8.956], [3.86, 1.93, 10.334], [3.86, 3.86, 0.689], [5.79, 3.86, 2.067], [5.79, 5.79, 3.445], [3.86, 5.79, 4.823], [3.86, 3.86, 6.2], [5.79, 3.86, 7.578], [5.79, 5.79, 8.956], [3.86, 5.79, 10.334]]}, "structure_after_relaxing": {"cell_A": [[7.72, 0.0, 0.0], [0.0, 7.72, 0.0], [0.0, 0.0, 10.993]], "symbols": ["Si", "Si", "Si", "Ge", "Ge", "Si", "Si", "Si", "Si", "Si", "Si", "Si", "Ge", "Si", "Ge", "Si", "Si", "Si", "Si", "Si", "Ge", "Si", "Si", "Si", "Si", "Ge", "Ge", "Si", "Si", "Ge", "Si", "Si"], "positions_A": [[0.004, 0.008, 0.693], [1.938, -0.003, 2.051], [1.957, 1.929, 3.394], [0.002, 1.922, 4.762], [0.004, -0.018, 6.212], [1.935, 0.024, 7.587], [1.934, 1.929, 8.94], [0.011, 1.927, 10.305], [0.024, 3.854, 0.667], [1.934, 3.863, 2.045], [1.934, 5.791, 3.416], [0.031, 5.798, 4.792], [0.025, 3.877, 6.183], [1.958, 3.836, 7.565], [1.938, 5.79, 8.946], [-0.016, 5.794, 10.331], [3.856, 0.003, 0.688], [5.782, 0.023, 2.038], [5.761, 1.91, 3.419], [3.855, 1.945, 4.785], [3.856, 0.006, 6.19], [5.786, -0.003, 7.604], [5.787, 1.91, 8.966], [3.851, 1.924, 10.311], [3.837, 3.858, 0.662], [5.787, 3.835, 2.03], [5.786, 5.811, 3.444], [3.829, 5.773, 4.811], [3.836, 3.853, 6.162], [5.76, 3.863, 7.582], [5.784, 5.81, 8.973], [3.877, 5.798, 10.336]]}}, "second_layer": {"material": "Si", "cell": "four atoms", "unstrained_a_by_Vegards_law_A": 5.432, "mean_strain_in_plane_percent": 0.5, "strain_along_growth_axis_percent": -0.37, "mean_tensile_stress_in_plane_GPa": 0.9, "mean_bond_lengths_A": {"Si–Si": 2.357}, "band_gap_eV": {"HSE06": 1.053, "HSE06 with spin–orbit coupling": 1.047}, "HSE06_valleys_above_conduction_edge_eV": {"Δ": [0.08, 0.08, -0.0], "X": [0.23, 0.23, 0.16], "L": [1.11, 1.11, 1.11, 1.11], "Γ": [2.2]}, "r2SCAN_splitting_of_top_two_valence_bands_eV": 0.054, "structure_before_relaxing": {"cell_A": [[3.86, 0.0, 0.0], [0.0, 3.86, 0.0], [0.0, 0.0, 5.407]], "symbols": ["Si", "Si", "Si", "Si"], "positions_A": [[0.0, 0.0, 0.676], [1.93, 0.0, 2.028], [1.93, 1.93, 3.379], [0.0, 1.93, 4.731]]}, "structure_after_relaxing": {"cell_A": [[3.86, 0.0, 0.0], [0.0, 3.86, 0.0], [0.0, 0.0, 5.412]], "symbols": ["Si", "Si", "Si", "Si"], "positions_A": [[-0.0, -0.0, 0.676], [1.93, -0.0, 2.029], [1.93, 1.93, 3.382], [0.0, 1.93, 4.735]]}}, "superlattice_before_relaxing": {"cell_A": [[7.72, 0.0, 0.0], [0.0, 7.72, 0.0], [0.0, 0.0, 32.726]], "symbols": ["Si", "Si", "Si", "Ge", "Ge", "Si", "Si", "Si", "Si", "Si", "Si", "Si", "Ge", "Si", "Ge", "Si", "Si", "Si", "Si", "Si", "Ge", "Si", "Si", "Si", "Si", "Ge", "Ge", "Si", "Si", "Ge", "Si", "Si", "Si", "Si", "Si", "Ge", "Si", "Si", "Si", "Si", "Si", "Si", "Si", "Si", "Si", "Ge", "Ge", "Si", "Si", "Si", "Si", "Si", "Si", "Si", "Si", "Si", "Si", "Si", "Si", "Si", "Si", "Si", "Si", "Si", "Si", "Si", "Si", "Si", "Si", "Si", "Si", "Si", "Si", "Si", "Si", "Si", "Si", "Si", "Si", "Si", "Si", "Si", "Si", "Si", "Si", "Si", "Si", "Si", "Si", "Si", "Si", "Si", "Si", "Si", "Si", "Si"], "positions_A": [[0.004, 0.008, 0.693], [1.938, 7.717, 2.051], [1.957, 1.929, 3.394], [0.002, 1.922, 4.762], [0.004, 7.702, 6.212], [1.935, 0.024, 7.587], [1.934, 1.929, 8.94], [0.011, 1.927, 10.305], [0.024, 3.854, 0.667], [1.934, 3.863, 2.045], [1.934, 5.791, 3.416], [0.031, 5.798, 4.792], [0.025, 3.877, 6.183], [1.958, 3.836, 7.565], [1.938, 5.79, 8.946], [7.704, 5.794, 10.331], [3.856, 0.003, 0.688], [5.782, 0.023, 2.038], [5.761, 1.91, 3.419], [3.855, 1.945, 4.785], [3.856, 0.006, 6.19], [5.786, 7.717, 7.604], [5.787, 1.91, 8.966], [3.851, 1.924, 10.311], [3.837, 3.858, 0.662], [5.787, 3.835, 2.03], [5.786, 5.811, 3.444], [3.829, 5.773, 4.811], [3.836, 3.853, 6.162], [5.76, 3.863, 7.582], [5.784, 5.81, 8.973], [3.877, 5.798, 10.336], [0.004, 0.008, 11.686], [1.938, 7.717, 13.045], [1.957, 1.929, 14.387], [0.002, 1.922, 15.755], [0.024, 3.854, 11.66], [1.934, 3.863, 13.038], [1.934, 5.791, 14.41], [0.031, 5.798, 15.785], [3.856, 0.003, 11.681], [5.782, 0.023, 13.031], [5.761, 1.91, 14.412], [3.855, 1.945, 15.778], [3.837, 3.858, 11.655], [5.787, 3.835, 13.023], [5.786, 5.811, 14.437], [3.829, 5.773, 15.805], [0.0, 0.0, 17.166], [1.93, 0.0, 18.519], [1.93, 1.93, 19.872], [0.0, 1.93, 21.225], [0.0, 0.0, 22.578], [1.93, 0.0, 23.931], [1.93, 1.93, 25.284], [0.0, 1.93, 26.637], [0.0, 0.0, 27.99], [1.93, 0.0, 29.343], [1.93, 1.93, 30.696], [0.0, 1.93, 32.049], [0.0, 3.86, 17.166], [1.93, 3.86, 18.519], [1.93, 5.79, 19.872], [0.0, 5.79, 21.225], [0.0, 3.86, 22.578], [1.93, 3.86, 23.931], [1.93, 5.79, 25.284], [0.0, 5.79, 26.637], [0.0, 3.86, 27.99], [1.93, 3.86, 29.343], [1.93, 5.79, 30.696], [0.0, 5.79, 32.049], [3.86, 0.0, 17.166], [5.79, 0.0, 18.519], [5.79, 1.93, 19.872], [3.86, 1.93, 21.225], [3.86, 0.0, 22.578], [5.79, 0.0, 23.931], [5.79, 1.93, 25.284], [3.86, 1.93, 26.637], [3.86, 0.0, 27.99], [5.79, 0.0, 29.343], [5.79, 1.93, 30.696], [3.86, 1.93, 32.049], [3.86, 3.86, 17.166], [5.79, 3.86, 18.519], [5.79, 5.79, 19.872], [3.86, 5.79, 21.225], [3.86, 3.86, 22.578], [5.79, 3.86, 23.931], [5.79, 5.79, 25.284], [3.86, 5.79, 26.637], [3.86, 3.86, 27.99], [5.79, 3.86, 29.343], [5.79, 5.79, 30.696], [3.86, 5.79, 32.049]]}, "superlattice_after_relaxing": {"cell_A": [[7.72, 0.0, 0.0], [0.0, 7.72, 0.0], [0.0, 0.0, 32.726]], "symbols": ["Si", "Si", "Si", "Ge", "Ge", "Si", "Si", "Si", "Si", "Si", "Si", "Si", "Ge", "Si", "Ge", "Si", "Si", "Si", "Si", "Si", "Ge", "Si", "Si", "Si", "Si", "Ge", "Ge", "Si", "Si", "Ge", "Si", "Si", "Si", "Si", "Si", "Ge", "Si", "Si", "Si", "Si", "Si", "Si", "Si", "Si", "Si", "Ge", "Ge", "Si", "Si", "Si", "Si", "Si", "Si", "Si", "Si", "Si", "Si", "Si", "Si", "Si", "Si", "Si", "Si", "Si", "Si", "Si", "Si", "Si", "Si", "Si", "Si", "Si", "Si", "Si", "Si", "Si", "Si", "Si", "Si", "Si", "Si", "Si", "Si", "Si", "Si", "Si", "Si", "Si", "Si", "Si", "Si", "Si", "Si", "Si", "Si", "Si"], "positions_A": [[0.003, 0.004, 0.695], [1.94, 7.717, 2.046], [1.96, 1.928, 3.39], [0.001, 1.922, 4.756], [0.003, 7.703, 6.214], [1.935, 0.025, 7.591], [1.935, 1.93, 8.946], [0.011, 1.928, 10.311], [0.03, 3.858, 0.665], [1.935, 3.865, 2.046], [1.935, 5.793, 3.415], [0.032, 5.799, 4.791], [0.025, 3.877, 6.183], [1.958, 3.835, 7.569], [1.938, 5.79, 8.952], [7.704, 5.793, 10.338], [3.856, -0.002, 0.675], [5.779, 0.017, 2.031], [5.758, 1.91, 3.408], [3.856, 1.946, 4.782], [3.857, 0.007, 6.192], [5.785, 7.718, 7.61], [5.787, 1.91, 8.974], [3.85, 1.923, 10.318], [3.83, 3.863, 0.655], [5.785, 3.841, 2.021], [5.785, 5.812, 3.444], [3.828, 5.773, 4.813], [3.836, 3.852, 6.164], [5.759, 3.863, 7.588], [5.783, 5.811, 8.981], [3.876, 5.798, 10.346], [0.005, 0.008, 11.691], [1.934, 7.717, 13.056], [1.954, 1.931, 14.399], [0.006, 1.925, 15.787], [0.024, 3.853, 11.667], [1.933, 3.864, 13.047], [1.93, 5.789, 14.421], [0.03, 5.794, 15.809], [3.855, 0.005, 11.692], [5.787, 0.025, 13.036], [5.765, 1.905, 14.427], [3.853, 1.926, 15.788], [3.837, 3.857, 11.664], [5.788, 3.833, 13.035], [5.791, 5.816, 14.443], [3.831, 5.792, 15.807], [0.011, -0.02, 17.176], [1.935, 0.001, 18.524], [1.931, 1.931, 19.872], [-0.003, 1.931, 21.219], [-0.001, -0.0, 22.572], [1.93, 0.0, 23.927], [1.93, 1.93, 25.281], [-0.001, 1.931, 26.634], [-0.002, 0.0, 27.985], [1.929, -0.001, 29.332], [1.929, 1.924, 30.684], [0.009, 1.925, 32.049], [0.006, 3.879, 17.167], [1.934, 3.858, 18.516], [1.934, 5.788, 19.87], [-0.001, 5.789, 21.218], [-0.001, 3.86, 22.574], [1.93, 3.86, 23.927], [1.93, 5.79, 25.281], [-0.001, 5.79, 26.634], [-0.001, 3.86, 27.988], [1.928, 3.861, 29.342], [1.927, 5.796, 30.69], [0.004, 5.796, 32.055], [3.85, 0.002, 17.155], [5.786, -0.004, 18.504], [5.79, 1.93, 19.858], [3.863, 1.93, 21.22], [3.861, 0.001, 22.575], [5.791, -0.0, 23.928], [5.79, 1.93, 25.281], [3.861, 1.931, 26.635], [3.862, -0.0, 27.987], [5.791, 0.001, 29.344], [5.791, 1.93, 30.702], [3.85, 1.927, 32.044], [3.855, 3.857, 17.147], [5.787, 3.864, 18.504], [5.787, 5.79, 19.865], [3.861, 5.789, 21.224], [3.862, 3.859, 22.575], [5.791, 3.86, 23.928], [5.79, 5.79, 25.281], [3.861, 5.789, 26.635], [3.861, 3.86, 27.991], [5.792, 3.86, 29.346], [5.793, 5.791, 30.7], [3.855, 5.795, 32.04]]}, "run_times": ["r²SCAN+rVV10 relaxation of a strained layer in VASP, 2 runs (4 to 32 atoms): 70 to 1,098 s each on 16 vCPUs (AMD EPYC).", "r²SCAN and HSE06 levels of a strained layer in VASP, 2 runs (4 to 32 atoms): 25 to 718 s each on 16 vCPUs (Intel Xeon).", "r²SCAN levels of a strained layer, without and with spin–orbit coupling, in VASP, 2 runs (4 to 32 atoms): 23 to 318 s each on 16 vCPUs (AMD EPYC).", "r²SCAN relaxation of the superlattice in VASP (96 atoms): 342 s on 60 vCPUs (AMD EPYC)."]}